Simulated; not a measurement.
{"formula": "LiBa5Nb4O15", "space_group": "R-3m", "property": "a calculation that gave no result", "of": {"calculation": "magnetocrystalline anisotropy", "settings": {"functional": "r2SCAN", "self-consistent": false}}, "method": {"name": "magnetocrystalline anisotropy, for the crystal as relaxed in r²SCAN", "program": "dft"}, "notes": ["The remaining notes are on the crystal's structure and ground state.", "Without a U, r²SCAN can turn an insulating oxide or halide with moments into a metal.", "r²SCAN can give a metal moments that are too large, or that the real one lacks, and can choose the wrong order."], "caution": "The crystal's structure or ground state is in some doubt; see the notes after the results.", "structure": {"cell": {"a": 5.805, "c": 35.759}, "sites": [["Li", "3a", 0, 0, 0], ["Ba", "3b", 0, 0, 0.5], ["Ba", "6c", 0, 0, 0.0967], ["Ba", "6c", 0, 0, 0.3022], ["Nb", "6c", 0, 0, 0.1997], ["Nb", "6c", 0, 0, 0.3978], ["O", "9d", 0.5, 0, 0.5], ["O", "18h", 0.1595, 0.8405, 0.6298], ["O", "18h", 0.165, 0.835, 0.2311]], "relaxed_in": "r²SCAN", "starting_structure": "a measured one from the Crystallography Open Database"}, "ground_state": {"method": "r²SCAN", "program": "dft", "energy_above_hull_meV_per_atom": 2, "magnetic_order": "ferromagnetic", "kind_of_order_is_decided_in_this_method": false}, "notes_on_the_results": {"notes": ["The anisotropy is not settled, since the spins' response to spin–orbit coupling could not be solved.", "The remaining notes are on the crystal's structure and ground state.", "The magnetic order is undecided, since the lowest states are too close to rank with confidence.", "The Nb ions lie on a symmetry axis and, by a rough count from the net moment, may have their d level partly filled, and no run started from a Jahn–Teller distortion that alternates from ion to ion. So r²SCAN could have missed a gap that needs such a distortion, or an order of the orbitals or charges.", "The ground state's Fermi level lies about 0.4 eV above a gap of about 2.7 eV, with 1 electron between them for every 25 atoms. A functional without exact exchange, or a high symmetry, can spread out a carrier that the real crystal traps."]}, "run_times": {"this_calculation": ["r²SCAN single point with force-theorem magnetic anisotropy, stopped by an error (25 atoms, 196 k-points, spin-polarised): 72 s on 16 vCPUs (AMD EPYC)."]}}